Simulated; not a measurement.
{"formula": "FeNi5Sb", "space_group": "P4/mmm", "property": "relaxed structure and formation energy", "method": {"name": "r²SCAN", "program": "dft", "known_error": "On magnetic metals in our tests, it missed measured formation enthalpies by 0.08 eV per atom and volumes by 2% on average. Its competing phases and elements may have used any of our builds. Put on one zero, their energies agreed within 0.13 meV per atom in nine of ten, but about one magnetic run in fifty ended in another state."}, "notes": ["A learned potential took the relaxation's first steps, and DFT finished it. No distortion of lower symmetry was looked for, except any that an order of spins or orbitals brings, so the crystal may be unstable against one.", "The values with spin–orbit coupling rest on a further run, with no atom moved and the spins started along c. All the others leave it out.", "The hull is built from a list of measured and predicted phases of these elements, in the same method. Most of those were relaxed by a learned potential and then loosely by DFT, which in a few left the potential's cell as it was.", "In our tests the cohesive energies of 22 transition metals missed by 0.4 eV per atom on average, and a compound carries its elements' errors in proportion.", "The states at the Fermi level are averaged over about 0.1 eV.", "A label such as Ni1 counts that element's sites, in the structure's order.", "Our list of phases has no other structure of this formula, so none was compared.", "r²SCAN puts the magnetic metals Cr, Fe and Co too low in energy beside many of their compounds, so one that has been made can seem unstable, most of all where that element is among its competing phases. In our tests, the formation energies of CoSb, Co₂P, Zr₂Co, HfCo₂, FeGe, FeSi and Cr₃Si lay about 0.1 to 0.2 eV per atom above measured ones, but those of Pt's alloys with Cr or Fe (CrPt₃, FePt, FePt₃ and Fe₃Pt) lay about as far below.", "r²SCAN can give a metal moments that are too large, or that the real one lacks, and can choose the wrong order."], "values": {"formation_energy_eV_per_atom": -0.057, "energy_above_hull_meV_per_atom": 91, "cohesive_energy_eV_per_atom": 4.41, "band_gap_eV": 0.0, "states_at_fermi_level_per_eV_per_atom": 0.61, "unenhanced_sommerfeld_coefficient_mJ_per_K2_per_mol_of_atoms": 1.44, "density_g_per_cm3": 8.68, "volume_Å3_per_atom": 12.87, "magnetic_order": "antiferromagnetic", "kind_of_order_is_decided_in_this_method": true, "net_moment_μB_per_formula_unit": 0.0, "formation_energy_with_spin_orbit_eV_per_atom": -0.055, "band_gap_with_spin_orbit_eV": 0.0, "states_at_fermi_level_with_spin_orbit_per_eV_per_atom": 0.61, "dimensions_of_bonding": 3, "is_polar": false, "nearest_neighbours_Å": {"Fe–Ni": 2.47, "Ni–Ni": 2.47, "Ni–Sb": 2.57}, "neighbours": {"Fe": "12 Ni (8 at 2.47 and 4 at 2.51 Å) [cuboctahedron]", "Ni1": "8 Ni at 2.47 Å and 4 Fe at 2.51 Å [cuboctahedron]", "Ni2": "2 Fe at 2.47 Å, 6 Ni (2 at 2.47 and 4 at 2.51 Å) and 2 Sb at 2.57 Å", "Sb": "8 Ni at 2.57 Å"}, "shortest_distances_of_other_pairs_Å": {"Fe–Fe": 3.55, "Sb–Sb": 3.55}, "lowest_mixture_of_other_formulas": [{"formula": "FeNi3", "space_group": "Pm-3m", "share_of_atoms": 0.457, "formation_energy_eV_per_atom": -0.13, "structure_is_from": "the Materials Project"}, {"formula": "NiSb", "space_group": "P6_3/mmc", "share_of_atoms": 0.286, "formation_energy_eV_per_atom": -0.255, "structure_is_from": "the Materials Project"}, {"formula": "FeNi8", "space_group": "I4/mmm", "share_of_atoms": 0.257, "formation_energy_eV_per_atom": -0.06, "structure_is_from": "Alexandria"}], "energy_above_that_mixture_meV_per_atom": 91}, "structure": {"cell": {"a": 3.551, "c": 7.146}, "sites": [["Fe", "1a", 0, 0, 0], ["Ni", "1c", 0.5, 0.5, 0], ["Ni", "4i", 0, 0.5, 0.2395], ["Sb", "1d", 0.5, 0.5, 0.5]], "relaxed_in": "r²SCAN", "before_relaxation": {"source": "a calculated one from the Alexandria database", "space_group": "P4/mmm", "cell": {"a": 3.581, "c": 7.202}, "sites": [["Fe", "1a", 0, 0, 0], ["Ni", "1c", 0.5, 0.5, 0], ["Ni", "4i", 0, 0.5, 0.2402], ["Sb", "1d", 0.5, 0.5, 0.5]]}}, "notes_on_the_results": {"notes": ["The formation energy is relative to ferromagnetic bcc Fe, ferromagnetic fcc Ni and rhombohedral Sb."]}, "run_times": {"relaxation_and_ground_state": ["The learned potential PET-OMat, first guess at the structure, which DFT may not use (7 atoms): 8 s on 4 vCPUs (Intel Xeon).", "r²SCAN single point, 9 runs: from 5 s (7 atoms, 100 k-points, spin-polarised) to 18 s (7 atoms, 968 k-points, spin-polarised) on 4 vCPUs (AMD EPYC), summing to 93 s.", "r²SCAN single point, 4 runs (14 atoms, spin-polarised): from 11 s (484 k-points) to 18 s (256 k-points, light settings) on 16 vCPUs, summing to 54 s.", "r²SCAN relaxation, 2 runs (spin-polarised): 15 s (14 atoms, 216 k-points, 4 steps) and 28 s (7 atoms, 432 k-points, 7 steps) on 16 vCPUs.", "r²SCAN single point with band energies (14 atoms, 484 k-points, bands at 141 k-points, spin-polarised): 21 s on 16 vCPUs (AMD EPYC).", "r²SCAN single point with density of states (14 atoms, 98 k-points, 784-point k-mesh for the density of states, spin-polarised): 20 s on 16 vCPUs (AMD EPYC).", "r²SCAN+SOC single point with density of states (14 atoms, 98 k-points, 784-point k-mesh for the density of states): 2.3 min on 16 vCPUs (Intel Xeon).", "Together these used 80 vCPU-minutes."]}}